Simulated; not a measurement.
{"formula": "GdNi", "space_group": "Cmcm", "property": "a structure, formation energy and energy above competing phases from up to four learned potentials", "method": {"name": "a look by learned potentials, starting from the crystal as relaxed in r²SCAN", "program": "UPET 0.3.1; MACE 0.3.16; ASE 3.30", "run_in": "the learned potential PET-OMATPES", "as_run": ["Learned potentials relaxed the crystal again, with its symmetry kept, so the structure and all values here come from their relaxations and not from DFT's. They give no moments and no gap. This is PET-OMATPES's structure."], "in_general": "Up to four learned potentials, and not DFT, relax the crystal, its elements and its likeliest competing phases: PET-MAD 1.6 and PET-OMATPES, which learned r²SCAN, and PET-OMat and MACE-MPA-0, which learned PBE. The first that suits it gives the values. None has dispersion or tells magnetic orders apart. For nine in ten dense, nonmagnetic crystals, volume was within 1% of r²SCAN's, and energy above competing phases within 25 meV per atom. ASE relaxes each structure, and our own scripts compare their energies. A gas is taken as a solid, with a fixed correction to r²SCAN's gas in the potentials that learned that functional."}, "notes": ["potential | learned from | space group | volume (Å³ per atom) | formation energy (eV per atom) | height above the lowest mixture (meV per atom) | height above the formula's lowest other listed structure (meV per atom)", "PET-MAD is left out, since it didn't learn Gd soundly.", "Fixed settings of the potentials' relaxations of a crystal and its competing phases, unless a run says otherwise: BFGS moves the atoms and the cell together, in steps of up to 0.15 Å, until the forces are under 0.003 eV/Å or ten energies in a row lie within 0.04 meV per atom. It stops after 300 steps, or fewer in a cell of over 20 atoms, and has then settled only if its energy moved by under 2 meV per atom in the last fifth of those steps."], "structure": {"cell": {"a": 3.773, "b": 10.36, "c": 4.166}, "sites": [["Gd", "4c", 0, 0.1393, 0.25], ["Ni", "4c", 0, 0.4311, 0.25]], "relaxed_in": "r²SCAN", "starting_structure": "a measured one from the Crystallography Open Database"}, "values": {"volume_in_a_learned_potential_at_its_own_relaxed_structure_in_Å³_per_atom": 20.33, "formation_energy_in_a_learned_potential_at_its_own_relaxed_structures_in_eV_per_atom": -0.305, "energy_above_competing_phases_in_a_learned_potential_at_its_own_relaxed_structures_in_meV_per_atom": -22}, "notes_on_the_results": {"notes": ["Learned potentials relaxed the crystal again, with its symmetry kept, so the structure and all values here come from their relaxations and not from DFT's. They give no moments and no gap. This is PET-OMATPES's structure.", "Relaxed GdNi: space group Cmcm, 4 atoms in the primitive cell, 20.33 Å³ per atom, 8.82 g/cm³", "{\"group\": \"Cmcm\", \"cell\": {\"a\": 3.768, \"b\": 10.374, \"c\": 4.16}, \"sites\": [[\"Gd\", \"4c\", 0, 0.1388, 0.25], [\"Ni\", \"4c\", 0, 0.4303, 0.25]]}", "Neighbours: Gd has 7 Ni (2 at 2.87, 4 at 2.90 and 1 at 3.02 Å) and 8 Gd (2 at 3.55, 4 at 3.63 and 2 at 3.77 Å). Ni has 2 Ni at 2.53 Å (110° apart) and 7 Gd (2 at 2.87, 4 at 2.90 and 1 at 3.02 Å).", "PET-OMATPES | r²SCAN | Cmcm | 20.33 | −0.305 | −22 | −2", "PET-OMat | PBE | Cmcm | 20.61 | −0.416 | −50 | −2", "MACE-MPA-0 | PBE | Cmcm | 20.71 | −0.402 | −39 | −1", "Each potential's energies are on its own scale. It relaxed the elements too, and the listed phases that were likeliest to compete: 6 compounds of other formulas and 2 other structures of this formula. In PET-OMATPES the energy above these competing phases is −22 meV per atom, which is the height above the mixture. The crystal lies within 5 meV per atom of the lowest other listed structure in that potential, which counts as a tie.", "In each potential, the lowest mixture is 50% Gd₂Ni₃ (structure by analogy, space group Cmce) and 50% Gd₃Ni₂ (space group C2/m), by atoms. In each potential, the formula's lowest other listed structure is GdNi (structure by analogy, space group Pnma).", "Relaxing the crystal took 15 steps in PET-OMATPES (from PET-OMat's result), 15 steps in PET-OMat and 15 steps in MACE-MPA-0."]}, "run_times": {"this_calculation": ["The learned potentials MACE-MPA-0, PET-OMat and PET-OMATPES, relaxation in each, 12 runs: from 16 s (4 atoms) to 35 s (24 atoms) on 4 vCPUs, summing to 4.9 min.", "The learned potentials MACE-MPA-0, PET-MAD, PET-OMat and PET-OMATPES, relaxation in each (1 atom): 26 s on 4 vCPUs (AMD EPYC).", "Together these used 21 vCPU-minutes."]}}